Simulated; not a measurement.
{"formula": "AcHAt2", "space_group": "R3m", "property": "spin–orbit splittings at the band edges", "method": {"name": "r²SCAN with spin–orbit coupling", "program": "dft", "known_error": "In our tests on 11 semiconductors with no atom heavier than tellurium, r²SCAN's split-off energies were typically 5% under the measured ones (in Carrier and Wei, arXiv:cond-mat/0403409), while its gaps are usually too narrow, and its spin splittings have had only one test against measurement (Sakano et al., arXiv:1205.3005)."}, "notes": ["The bands, and so the gap, were made self-consistent with spin–orbit coupling, with no atom moved.", "Coordinates of k are in the reciprocal axes of the conventional cell.", "The remaining notes are on the crystal's structure and ground state.", "Nearly all the compounds of At from which the hull is built are copies of like elements' compounds, so a missing competing phase is likelier than usual.", "Spin–orbit coupling, left out unless a result names it, is strong in At. In our r²SCAN tests it raised four astatides' formation energies by 0.2 eV per At atom, lowered KAtF₄'s by as much, and narrowed the astatides' gaps by up to 0.9 eV.", "The gap in r²SCAN+rVV10 is typically 20 to 30% too narrow, by our tests.", "With spin–orbit coupling a gap in r²SCAN+rVV10 is usually too narrow, so it needn't be nearer the real one than the gap without."], "values": {"r²SCAN_gap_without_the_coupling_eV": 3.57, "r²SCAN_gap_with_the_coupling_eV": 2.85, "valence_top_at": "zone-boundary point k = (0, 0, 1.5)", "conduction_bottom_at": "zone-boundary point k = (0, 0, 1.5)", "valence_spin_splitting_meV": 4, "valence_spin_splitting_coefficient_α_eV_Å": 0.08, "conduction_spin_splitting_meV": 0, "conduction_spin_splitting_coefficient_α_eV_Å": "under 0.05"}, "structure": {"cell": {"a": 4.409, "c": 24.4}, "sites": [["Ac", "3a", 0, 0, 0], ["H", "3a", 0, 0, 0.3333], ["At", "3a", 0, 0, 0.5705], ["At", "3a", 0, 0, 0.7628]], "relaxed_in": "r²SCAN+rVV10", "starting_structure": "a guess, made by putting other elements into another crystal's structure, with its cell estimated from like compounds, by learned potentials and a fit to DFT's volumes"}, "ground_state": {"method": "r²SCAN+rVV10", "program": "dft", "energy_above_hull_meV_per_atom": 0, "magnetic_order": "none"}, "notes_on_the_results": {"notes": ["Without the coupling, neither edge is a threefold level that lies clear of the other bands, so no split-off energy is given.", "Spins at the valence edge: the band's two branches lie 3.7 meV apart. The edge lies 0.024 Å⁻¹ from the zone-boundary point k = (0, 0, 1.5), where time reversal makes them meet, and under 1 meV higher than the band there. Near that point they part by 2αk, with a linear coefficient α of 0.08 eV Å along [0 0 1] and next to nothing across it. The two branches carry next to no spin.", "Spins at the conduction edge: the band's two branches lie within 1 meV of each other. Near the zone-boundary point k = (0, 0, 1.5) they have no splitting that is linear in k, or one with a coefficient under 0.05 eV Å."]}, "run_times": {"this_property": ["r²SCAN single point, 2 runs (4 atoms): 11 s (75 k-points) and 23 s (338 k-points) on 4 vCPUs (Intel Xeon).", "r²SCAN single point with band energies, 3 runs (4 atoms, 75 k-points): from 9 s (bands at 11 k-points) to 28 s (bands at 50 k-points) on 4 vCPUs (Intel Xeon), summing to 51 s.", "r²SCAN+SOC single point with band energies (4 atoms, 75 k-points, with a search for the band edges over many further k-points): 60 s on 16 vCPUs (Intel Xeon).", "Together these used 22 vCPU-minutes."]}}